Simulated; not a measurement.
{"formula": "TaBe12", "space_group": "I4/mmm", "property": "plasma frequency and Fermi velocity", "method": {"name": "r²SCAN", "program": "The DFT code and BoltzTraP2 26.3.1", "known_error": "In our tests on 28 metals, its plasma frequencies missed the measured ones by 13% in the median and were mostly too high, most of all in the magnets Fe and FeSn, at 1.7 and 2.6 times the measured."}, "notes": ["BoltzTraP2 interpolated the bands from 195 irreducible k-points. The sums over the Fermi surface are at 300 K, without spin–orbit coupling. The plasma frequency is Drude's, unscreened. All electrons are taken to have one mean free path λ, which isn't calculated. Correlations that make electrons heavier are left out."], "values": {"plasma_frequency_eV": 4.75, "rms_fermi_velocity_1e5_m_per_s": 6.37, "resistivity_times_mean_free_path_1e-16_ohm_m2": 16.6, "lowest_plasma_frequency_eV": 4.28, "highest_plasma_frequency_eV": 5.57, "resistivity_times_mean_free_path_along_best_axis_1e-16_ohm_m2": 11.7, "resistivity_times_mean_free_path_along_worst_axis_1e-16_ohm_m2": 21.1}, "structure": {"cell": {"a": 7.3, "c": 4.198}, "sites": [["Ta", "2a", 0, 0, 0], ["Be", "8f", 0.25, 0.25, 0.25], ["Be", "8i", 0.3519, 0, 0], ["Be", "8j", 0.2842, 0.5, 0]], "relaxed_in": "r²SCAN", "starting_structure": "a calculated one from the Materials Project"}, "ground_state": {"method": "r²SCAN", "program": "dft", "energy_above_hull_meV_per_atom": 0, "magnetic_order": "none"}, "notes_on_the_results": {"notes": ["The plasma frequency is 4.28 eV in the ab plane and 5.57 along c, with a root mean square of 4.75.", "The resistivity times λ is 21.1 × 10⁻¹⁶ Ω m² in the ab plane and 11.7 along c, with a harmonic mean of 16.6."]}, "run_times": {"this_property": ["r²SCAN single point with band energies (13 atoms, 384 k-points, bands at 84 k-points): 8 s on 4 vCPUs (AMD EPYC).", "r²SCAN single point with band energies, 2 runs (13 atoms, 384 k-points): 6 s (bands at 195 k-points) and 6 s (bands at 320 k-points) on 16 vCPUs (AMD EPYC).", "BoltzTraP2, band interpolation and Boltzmann transport, 2 runs (13 atoms): 8 s (3 bands, 84 irreducible k-points) and 10 s (4 bands, 195 irreducible k-points) on 4 vCPUs (AMD EPYC).", "Together these used 4.9 vCPU-minutes."]}}